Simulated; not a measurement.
{"formula": "GdUH2I4", "space_group": "P-6m2", "property": "relaxed structure and formation energy", "method": {"name": "r²SCAN+rVV10", "program": "dft", "known_error": "On compounds of Pa to Cm in our tests, with or without rVV10, it missed over 50 measured formation enthalpies by 0.07 to 0.08 eV per atom and 147 volumes by 2.2% on average."}, "notes": ["A learned potential took the relaxation's first steps, and DFT finished it. No distortion of lower symmetry was looked for, except any that an order of spins or orbitals brings, so the crystal may be unstable against one.", "The values with spin–orbit coupling rest on a further run, with no atom moved and the spins started along c. All the others leave it out. With Pa to Cm we haven't tested the coupling's effect on the formation energy against measurement, and it can differ much between functionals and between programs.", "The hull is built from a list of measured and predicted phases of these elements, in the same method. Most of those were relaxed by a learned potential and then loosely by DFT, which in a few left the potential's cell as it was.", "In our tests the cohesive energies of Th to Cm missed by up to 1 eV per atom.", "The formation energy leaves out zero-point energy, which matters with so much hydrogen.", "A label such as H1 counts that element's sites, in the structure's order.", "Our list of phases has no other structure of this formula, so none was compared.", "A partly filled 5f shell has several states in r²SCAN, and a calculation can end in one that is up to 0.1 eV per atom above the lowest, with another gap and another ranking of the magnetic orders.", "The moments on uranium are the spins alone, without the orbital moment, which opposes the spin and is usually as large or larger. The real moments on uranium, and their order, may be quite different, or they may vanish.", "Uranium has no stable isotope, so this crystal is radioactive.", "Its two gaps alone don't show whether spin–orbit coupling has inverted the bands.", "With spin–orbit coupling a gap in r²SCAN+rVV10 is usually too narrow, unless the bands are inverted, so it needn't be nearer the real one than the gap without.", "r²SCAN+rVV10 can choose the wrong magnetic order, or give one to a crystal that really has none."], "caution": "Some of these results are doubtful; see the notes after them.", "structure": {"cell": {"a": 4.056, "c": 15.498}, "sites": [["Gd", "1a", 0, 0, 0], ["U", "1b", 0, 0, 0.5], ["H", "1c", "1/3", "2/3", 0], ["H", "1f", "2/3", "1/3", 0.5], ["I", "2h", "1/3", "2/3", 0.3585], ["I", "2i", "2/3", "1/3", 0.1363]], "relaxed_in": "r²SCAN+rVV10", "before_relaxation": {"source": "a calculated one from the Open Quantum Materials Database", "space_group": "P-6m2", "cell": {"a": 3.996, "c": 16.451}, "sites": [["Gd", "1a", 0, 0, 0], ["U", "1b", 0, 0, 0.5], ["H", "1c", "1/3", "2/3", 0], ["H", "1f", "2/3", "1/3", 0.5], ["I", "2h", "1/3", "2/3", 0.3671], ["I", "2i", "2/3", "1/3", 0.1301]]}}, "values": {"formation_energy_eV_per_atom": -1.212, "energy_above_hull_meV_per_atom": 1, "cohesive_energy_eV_per_atom": 3.81, "band_gap_eV": 0.48, "gap_is_direct": true, "least_direct_gap_eV": 0.48, "density_g_per_cm3": 6.8, "volume_Å3_per_atom": 27.6, "magnetic_order": "ferrimagnetic", "kind_of_order_is_decided_in_this_method": false, "net_moment_μB_per_formula_unit": 3.0, "formation_energy_with_spin_orbit_eV_per_atom": -1.187, "band_gap_with_spin_orbit_eV": 0.33, "dimensions_of_bonding": 2, "is_polar": false, "nearest_neighbours_Å": {"Gd–H": 2.34, "U–H": 2.34, "Gd–I": 3.15, "U–I": 3.21}, "neighbours": {"Gd": "3 H at 2.34 Å and 6 I at 3.15 Å", "U": "3 H at 2.34 Å and 6 I at 3.21 Å [UH₃I₆ tricapped trigonal prism]", "H1": "3 Gd at 2.34 Å", "H2": "3 U at 2.34 Å", "I1": "3 U at 3.21 Å", "I2": "3 Gd at 3.15 Å"}, "lowest_mixture_of_other_formulas": [{"formula": "GdHI2", "space_group": "P6_3/mmc", "share_of_atoms": 0.5, "formation_energy_eV_per_atom": -1.388, "structure_is_from": "OQMD"}, {"formula": "UHI2", "space_group": "P6_3/mmc", "share_of_atoms": 0.5, "formation_energy_eV_per_atom": -1.039, "structure_is_from": "OQMD"}], "energy_above_that_mixture_meV_per_atom": 1}, "notes_on_the_results": {"notes": ["Through its 3 H and 6 I, Gd shares faces with 6 Gd. Through its 3 H and 6 I, U shares faces with 6 U.", "The strongest bonds, judged by their lengths, form layers, and the shortest contact between those is I–I at 4.16 Å.", "The formation energy is relative to ferromagnetic hcp Gd, α-U, H₂ molecules and solid I₂.", "The magnetic order is undecided, since the lowest states are too close to rank with confidence.", "In its magnetic order, a distortion shifts atoms by up to 0.02 Å, which is averaged out in the structure that is given.", "Both edges of the gap belong to the majority spin. Its gap is called direct or indirect in the zone of the magnetic cell, which is twice as large as the crystal's primitive cell and folds its bands. r²SCAN puts the filled 5f levels of uranium too high and the empty ones too low, so the real gap may be much wider than r²SCAN's, as it was by 1.5 to 2 eV in our tests of three dioxides."]}, "run_times": {"relaxation_and_ground_state": ["The learned potential PET-OMat, first guess at the structure, which DFT may not use (8 atoms): 6 s on 4 vCPUs (Intel Xeon).", "r²SCAN+rVV10 single point, 6 runs (spin-polarised): from 48 s (8 atoms, 98 k-points, light settings) to 2.3 min (8 atoms, 400 k-points) on 4 vCPUs, summing to 9.1 min.", "r²SCAN+rVV10 single point, 8 runs (spin-polarised): from 35 s (16 atoms, 48 k-points, light settings) to 42 min (16 atoms, 192 k-points) on 16 vCPUs, summing to 1.8 h.", "r²SCAN+rVV10 relaxation, 4 runs (spin-polarised): from 81 s (8 atoms, 243 k-points, 2 steps) to 42 min (16 atoms, 96 k-points, 4 steps) on 16 vCPUs (Intel Xeon), summing to 48 min.", "r²SCAN+rVV10 relaxation (16 atoms, 200 k-points, spin-polarised, 4 steps): 34 min on 32 vCPUs (Intel Xeon).", "r²SCAN+rVV10 single point, with its SCF unconverged (32 atoms, 24 k-points, spin-polarised, light settings): 12 min on 16 vCPUs (Intel Xeon).", "r²SCAN+rVV10 relaxation, with its SCF unconverged (16 atoms, 200 k-points, spin-polarised): 21 min on 16 vCPUs (Intel Xeon).", "r²SCAN+rVV10 single point with band energies, 3 runs (16 atoms, spin-polarised): from 7.4 min (36 k-points, bands at 14 k-points) to 13 min (200 k-points, bands at 93 k-points) on 16 vCPUs (Intel Xeon), summing to 31 min.", "r²SCAN+rVV10+SOC single point with band energies, with its SCF unconverged, 2 runs (16 atoms, 36 k-points): 27 min (with a search for the band edges over many further k-points) and 38 min (bands at 14 k-points) on 16 vCPUs (Intel Xeon).", "r²SCAN+rVV10+SOC single point with band energies, 2 runs (16 atoms, 36 k-points): 45 min (bands at 14 k-points) and 65 min (with a search for the band edges over many further k-points) on 16 vCPUs (Intel Xeon).", "Together these used 124 vCPU-hours."]}}